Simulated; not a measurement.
{"formula": "LaSc2NiIr2Sn3", "space_group": "Amm2", "property": "Mössbauer parameters", "of": {"nucleus": "119Sn"}, "method": {"name": "r²SCAN", "program": "dft", "known_error": "In our tests its isomer shifts missed 27 measured ones by 0.12 mm/s on average, and its splittings were typically a quarter off, and too large for tin(II)."}, "notes": ["The parameters are for atoms at rest. Velocities are for the γ ray of 23.87 keV. The splitting has the sign of eQVzz, for the excited level's tabulated quadrupole moment Q of −132 mb (Stone, IAEA, INDC(NDS)-0833, 2021). A site's number counts its element's sites in the structure's order.", "The isomer shift is against CaSnO₃ or SnO₂, from the density at the nucleus by a straight line that is fitted to the measured shifts of 27 sites. How well it ranks similar crystals hasn't been tested.", "Spin–orbit coupling is left out, which can move the gradients at and beside Ir and Sn. In our tests it moved some heavy elements' by next to nothing, and Bi's in Bi₂Se₃ by over half."], "caution": "Some of these results are doubtful; see the notes after them.", "values": {"sites": {"Sn1": {"isomer_shift_mm_per_s": 1.8, "quadrupole_splitting_mm_per_s": null}, "Sn2": {"isomer_shift_mm_per_s": 1.7, "quadrupole_splitting_mm_per_s": 0.96, "Vzz_1e21_V_per_m2": -11.6, "asymmetry": 0.11, "Vzz_axis": "at 27° to its shortest bond (to Ir)"}}, "mean_isomer_shift_mm_per_s": 1.73}, "structure": {"cell": {"a": 3.725, "b": 12.979, "c": 7.421}, "sites": [["La", "2a", 0, 0, 0], ["Sc", "4d", 0, 0.2041, 0.3851], ["Ni", "2a", 0, 0, 0.5836], ["Ir", "4e", 0.5, 0.1725, 0.0874], ["Sn", "2b", 0.5, 0, 0.3426], ["Sn", "4e", 0.5, 0.1321, 0.7089]], "relaxed_in": "r²SCAN", "starting_structure": "a calculated one from the Open Quantum Materials Database"}, "ground_state": {"method": "r²SCAN", "program": "dft", "energy_above_hull_meV_per_atom": 114, "magnetic_order": "none"}, "notes_on_the_results": {"notes": ["At Sn1 the calculation gives a quadrupole splitting of −0.01 mm/s, from Vzz = +0.170 along c and η = 0.03 (a coarser mesh of k-points changes it by 0.02 mm/s), with Vzz in 10²¹ V/m². The mesh changes the quadrupole splitting by more than its size, so it isn't given as a value.", "By Löwdin's projections, Sn1's valence shell holds 1.40 s and 2.95 p electrons, of which the p orbital along the axis of Vzz holds 0.91 electrons, and the two across it 1.02 each on average; Sn2's valence shell holds 1.40 s and 2.98 p electrons, of which the p orbital along the axis of Vzz holds 1.04 electrons, and the two across it 0.97 each on average. These counts move charge from anions to cations, so they compare only between sites with like neighbours, and to about 0.03 electron. In our tests an imbalance of under 0.2 electron followed the gradient poorly. In a few test crystals an s electron was worth about +3.6 mm/s of shift, and a p electron −0.4."]}, "run_times": {"this_property": ["r²SCAN single point with electric field gradients, 2 runs (9 atoms): 28 s (1,120 k-points) and 56 s (2,304 k-points) on 16 vCPUs (AMD EPYC).", "r²SCAN single point (9 atoms, 540 k-points): 57 s on 4 vCPUs (AMD EPYC).", "Together these used 26 vCPU-minutes."]}}